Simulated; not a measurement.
{"step": "SiOC(CH3)(CHC(CH3)(O))* → acac* + Si*", "abbreviations": {"acac": "acetylacetonate, C5H7O2"}, "face": "Ir(111)", "about": "Part of a network of reactions for the thermal atomic layer deposition of Ir on itself. The slab was cut from the crystal at rev-vdW-DF2's lattice (a = 3.859 Å), and is 11.1 Å thick, with its lowest 67% of atoms held. In rev-vdW-DF2's tests of this slab with Cl, CO and an adatom, a finer k-mesh than the energies' moved an energy of adsorption by up to 0.02 eV (1.0%), a wider cell (where the site was the same) by 0.05 eV (2.3%), and more held layers by 0.06 eV (2.9%), where the percentages are of those energies' mean size.", "method": "Plane-wave PAW DFT in our DFT code. rev-vdW-DF2 made the structures and vibrations, from starts that learned potentials proposed, and r²SCAN+rVV10, optB88-vdW and RPBE are single points on those structures. optB88-vdW is close kin to rev-vdW-DF2, so their agreement shows little, and RPBE has no dispersion, so it binds large fragments too weakly. A star marks what is adsorbed. Each fragment is alone in its cell on a clean face, where a film that grows is crowded and rough. Energies are electronic, with no zero-point energy unless they say so. The slab is Ir96, with its lowest 64 atoms held, in a cell of 1.03 nm² by 30 Å, with a dipole correction. Its k-mesh is 2×2 shifted for structures and 3×3 shifted for energies, which are extrapolated from a Gaussian smearing of 0.2 eV. Each energy had a search for lower electronic states. rev-vdW-DF2's also tested for a magnet, and the other methods have spin only where it found one. Wavenumbers are with the slab held still, so by the reduced mass the stretch of a bond to one of its atoms is too low, by up to about half where that atom is much the lighter. Reactants and products are each at their lowest found, and apart, from runs that aren't among those timed here. Atoms count as bonded within 1.22 times the sum of their covalent radii plus 0.1 Å, and hollows of different stacking aren't told apart.", "search": "The learned potential PET-MAD began 18 scans and 40 guesses with the bonds half made, and refined the lowest, which it also tried at 24 other places. Another learned potential climbed from 32 copies of the lowest tops. DFT tried 3 of the lowest paths, and a lower one may exist. Moves between sites and conformers are taken to be faster than the step. One calculator jumped between all these structures, which is the likely cause of any warning on its trajectory's energy.", "known_errors": ["Against 15 barriers of small molecules on Ru, Rh, Ir and NiAl, derived from measurements (three are those of functionals that match molecular beams, one of them RPBE), the mean absolute error was 0.41 eV (46% of the mean size) in rev-vdW-DF2, 0.50 (55%) in r²SCAN+rVV10, 0.35 (39%) in optB88-vdW and 0.16 (18%) in RPBE. On average rev-vdW-DF2 put the 7 from the gas 0.56 eV (77%) too low, the 5 splittings on the surface 0.29 eV (31%) too low and the 3 recombinations 0.28 eV (22%) too high. In rev-vdW-DF2, 29 differences between them of over 0.2 eV (0.87 on average) were 58% off, and 86% had the right sign. So rev-vdW-DF2 missed our pass mark (0.2 eV and 25%, with differences under 50% off and 85% right in sign). RPBE met it. Trends between faces are barely tested. No measured case had a halogen, a precursor or a large ligand, or was on Mo or a silicide.", "A random 162 steps were searched again on PET-MAD alone, about three times as hard and from another seed. In rev-vdW-DF2 its top was over 0.1 eV lower (about 14% of a typical barrier) in 24, and that much higher in 11. Only 10 of the lower ones were converged saddles that lead to the products, and those were at most 0.5 eV lower.", "As a test of the program alone, VASP made r²SCAN+rVV10 single points on the same structures for 1099 steps of smaller fragments without spin. Its barriers differed from our DFT code's by a mean 0.004 eV (0.6% of their mean size), and by at most 0.03."], "outcome": "The top is a saddle that was converged on DFT's forces, with a negative curvature along its mode. DFT relaxations from its two sides gave the structures before and after it. Those could stop at 0.05 eV/Å, so either may be a shelf and no true minimum.", "top_above_the_reactants_eV": {"rev-vdW-DF2": 0.6, "r²SCAN+rVV10": 0.79, "optB88-vdW": 0.6, "RPBE": 0.58, "range": "0.21 eV, 33% of their mean size (0.19 eV without RPBE)"}, "reaction_energy_eV": {"rev-vdW-DF2": 0.27, "r²SCAN+rVV10": 0.34, "optB88-vdW": 0.3, "RPBE": 0.18, "range": "0.16 eV, 59% of their mean size (0.07 eV without RPBE)", "signs": "agree"}, "rates": {"about": "By transition-state theory, at kT/h over the highest in free energy of the top and the two sides, with no tunnelling, diffusion or count of equivalent paths. Where two fragments meet, a constant is per site, and is to be multiplied by both coverages. The adsorbate's atoms vibrate harmonically on a rigid slab, with imaginary modes and those under 50 cm⁻¹ raised to that, which understates the entropy of what is loosely bound.", "°C": [200, 300, 400], "forward": {"rev-vdW-DF2_zero_point_change_to_the_top_eV": -0.02, "rev-vdW-DF2_prefactor_over_the_top_at_300_°C_per_s": "6.2e+12", "log10_rate_constant_per_s": {"rev-vdW-DF2": [6.6, 7.7, 8.5], "r²SCAN+rVV10": [4.6, 6.0, 7.1], "optB88-vdW": [6.5, 7.6, 8.4], "RPBE": [6.8, 7.9, 8.6], "range": [2.2, 1.9, 1.5], "range_without_RPBE": [2.0, 1.7, 1.4]}}, "backward": {"rev-vdW-DF2_zero_point_change_to_the_top_eV": -0.01, "rev-vdW-DF2_prefactor_over_the_top_at_300_°C_per_s": "4.1e+12", "log10_rate_constant_per_s": {"rev-vdW-DF2": [9.2, 9.8, 10.3], "r²SCAN+rVV10": [7.9, 8.7, 9.3], "optB88-vdW": [9.5, 10.0, 10.4], "RPBE": [8.5, 9.2, 9.7], "range": [1.6, 1.3, 1.1], "range_without_RPBE": [1.6, 1.3, 1.1]}}}, "in_rev-vdW-DF2": {"apart": {"SiOC(CH3)(CHC(CH3)(O))*": "O to 1 Ir; C to 1 Ir (×2); Si to 3 Ir", "acac*": "O to 1 Ir (×2); C to 1 Ir (×2)", "Si*": "Si to 3 Ir"}, "along_the_path": {"before": {"eV_against_the_top_on_the_structures_mesh": -0.3, "parting_O14–Si15_Å": 1.8, "bonded": "O to 1 Ir (×2); C to 1 Ir (×2); Si to 3 Ir"}, "top": {"eV_against_the_top_on_the_structures_mesh": 0.0, "parting_O14–Si15_Å": 2.43, "bonded": "O to 1 Ir (×2); C to 1 Ir (×2); Si to 3 Ir"}, "after": {"eV_against_the_top_on_the_structures_mesh": -0.2, "parting_O14–Si15_Å": 3.1, "bonded": "O to 1 Ir (×2); C to 1 Ir (×2); Si to 3 Ir"}}, "at_the_top": {"bonds_to_the_slab_Å": {"O6–Ir(s)": [2.11], "C7–Ir(s)": [2.14], "C9–Ir(s)": [2.17], "O14–Ir(s)": [2.06], "Si15–Ir(s)": [2.33, 2.34, 2.85]}, "own_bonds_Å": {"C1–C5": 1.5, "C5–O6": 1.26, "C5–C7": 1.47, "C7–C9": 1.56, "C9–C10": 1.52, "C9–O14": 1.41}, "bader_charge_e": 0.33, "bader_charges_e": {"C1": 0.01, "C5": 0.81, "O6": -1.06, "C7": -0.11, "C9": 0.42, "C10": 0.02, "O14": -0.97, "Si15": 0.99}, "work_function_eV": {"clean": 5.75, "with_it": 4.54}, "d_band_centre_of_the_bonded_atoms_when_clean_eV": -2.13, "largest_move_of_a_slab_atom_Å": 0.11, "wavenumbers_cm-1": "149i 57 112 125 145 157 220 227 248 254 269 294 341 359 403 466 531 564 595 648 760 836 912 958 980 993 1033 1072 1090 1170 1290 1334 1339 1398 1412 1415 1427 1502 2902 2943 2967 2994 2997 3030 3056", "structure_Å": "C1 0.00 0.00 4.01; H2 -0.30 0.71 4.79; H3 -0.82 -0.74 3.92; H4 0.93 -0.50 4.29; C5 0.14 0.71 2.70; O6 1.28 0.69 2.16; C7 -1.02 1.40 2.13; H8 -1.93 1.17 2.69; C9 -0.86 2.95 2.06; C10 -0.06 3.59 3.17; H11 0.00 4.68 3.02; H12 -0.55 3.40 4.14; H13 0.97 3.20 3.20; O14 -2.18 3.44 2.04; Si15 -2.63 5.82 1.87; Ir(s) 1.44 0.90 0.06; Ir(s) -1.31 0.87 0.08; Ir(s) 0.03 3.27 0.11; Ir(s) -2.70 3.27 0.05; Ir(s) -4.11 5.61 0.07; Ir(s) -1.24 5.65 0.01; Ir(s) -2.66 7.99 0.04"}}, "run_times": ["a search for a fragment's poses with the learned potential PET-MAD (111 atoms): 953 s on 16 vCPUs (AMD EPYC).", "a search for a step's saddles with the learned potential PET-MAD (111 atoms): 3,634 s on 16 vCPUs (AMD EPYC).", "rev-vdW-DF2 search for a saddle and its ends in our DFT code, with the learned potential PET-MAD choosing the steps (111 atoms): 1,627 s on 16 vCPUs (AMD EPYC).", "rev-vdW-DF2 relaxation of a slab in our DFT code (96 atoms): 58 s on 16 vCPUs (AMD EPYC).", "rev-vdW-DF2 single point on a slab in our DFT code, with a search for lower electronic states, 3 runs (96 to 111 atoms): 37 to 1,024 s each on 16 vCPUs (AMD EPYC).", "r²SCAN+rVV10 single point on a slab in our DFT code, with a search for lower electronic states, 2 runs (96 to 111 atoms): 276 to 454 s each on 16 vCPUs (AMD EPYC).", "optB88-vdW single point on a slab in our DFT code, with a search for lower electronic states, 2 runs (96 to 111 atoms): 70 to 149 s each on 16 vCPUs (AMD EPYC).", "RPBE single point on a slab in our DFT code, with a search for lower electronic states, 2 runs (96 to 111 atoms): 52 to 94 s each on 16 vCPUs (AMD EPYC).", "searches for saddles and their ends with a learned potential, and not DFT (111 atoms): 28 s on one shared H100.", "rev-vdW-DF2 force constants of an adsorbate by finite differences in our DFT code, 3 runs (111 atoms): 1,189 to 1,256 s each on 16 vCPUs (AMD EPYC)."]}